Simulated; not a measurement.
{"formula": "Sr2AuTe", "space_group": "Cmcm", "property": "Bader charges", "method": {"name": "r²SCAN+rVV10, with Bader's analysis of the density", "program": "our DFT code", "known_error": "In our tests on over 100 crystals, our DFT code's and VASP's mean charges of an element differed by 0.01 e in the median, and by about 0.3 e at most, in perchlorates, where our DFT code's match a calculation with all the electrons."}, "notes": ["Sites are numbered by element in the order of the structure's list, and are given only where an element's atoms differ by 0.05 e or more.", "A Bader charge is not an oxidation state: in a salt it's usually smaller, and in an alloy it also counts how the atoms share the space.", "Our own script averages the atoms' charges, and gives any maximum of the density on a bond between two like atoms of a non-metal or metalloid to those atoms.", "Electrons between the atoms, as in an electride, count as an atom's unless the density has a maximum there.", "The values leave out spin–orbit coupling."], "structure": {"cell": {"a": 4.525, "b": 25.039, "c": 4.711}, "sites": [["Sr", "4c", 0, 0.0601, 0.25], ["Sr", "4c", 0, 0.3232, 0.25], ["Au", "4c", 0, 0.4648, 0.25], ["Te", "4c", 0, 0.1893, 0.25]], "relaxed_in": "r²SCAN+rVV10", "starting_structure": "a calculated one from the Alexandria database"}, "values": {"mean_charges_e": {"Sr": 1.42, "Au": -1.35, "Te": -1.49}, "charges_of_unlike_sites_e": {"Sr1": 1.38, "Sr2": 1.46}, "mean_basin_volumes_Å3": {"Sr": 21.0, "Au": 40.2, "Te": 51.2}}, "ground_state": {"method": "r²SCAN+rVV10", "program": "our DFT code", "energy_above_hull_meV_per_atom": 91, "magnetic_order": "none"}, "run_times": {"this_property": ["Our DFT code, r²SCAN+rVV10 single point with Bader charges (8 atoms, 432 k-points): 10 s on 16 vCPUs (AMD EPYC)."]}}